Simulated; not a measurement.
{"formula": "Y2Rh6B", "space_group": "Fm-3m", "property": "plasma frequency and Fermi velocity", "method": {"name": "r²SCAN", "program": "The DFT code and BoltzTraP2 26.3.1", "known_error": "In our tests on 28 metals, its plasma frequencies missed the measured ones by 13% in the median and were mostly too high, most of all in the magnets Fe and FeSn, at 1.7 and 2.6 times the measured."}, "notes": ["BoltzTraP2 interpolated the bands from 72 irreducible k-points. The sums over the Fermi surface are at 300 K, without spin–orbit coupling. The plasma frequency is Drude's, unscreened. All electrons are taken to have one mean free path λ, which isn't calculated. Correlations that make electrons heavier are left out."], "structure": {"cell": {"a": 8.166}, "sites": [["Y", "8c", 0.25, 0.25, 0.25], ["Rh", "24e", 0.2575, 0, 0], ["B", "4a", 0, 0, 0]], "relaxed_in": "r²SCAN", "starting_structure": "a calculated one from the Open Quantum Materials Database"}, "values": {"plasma_frequency_eV": 5.26, "rms_fermi_velocity_1e5_m_per_s": 4.98, "resistivity_times_mean_free_path_1e-16_ohm_m2": 9.25}, "ground_state": {"method": "r²SCAN", "program": "dft", "energy_above_hull_meV_per_atom": 0, "magnetic_order": "none"}, "notes_on_the_results": {"notes": ["On their own k-mesh, these sums have 0.65 states per eV and atom at the Fermi level."]}, "run_times": {"this_property": ["r²SCAN single point with band energies, 2 runs (9 atoms, 7×7×7 k-mesh): 7 s (bands at 29 k-points) and 9 s (bands at 72 k-points) on 4 vCPUs (AMD EPYC).", "r²SCAN single point with band energies (9 atoms, 7×7×7 k-mesh, bands at 320 k-points): 13 s on 16 vCPUs (AMD EPYC).", "BoltzTraP2, band interpolation and Boltzmann transport, 2 runs (9 atoms, 9 bands): 7 s (29 irreducible k-points) and 7 s (72 irreducible k-points) on 4 vCPUs (Intel Xeon).", "Together these used 5.5 vCPU-minutes."]}}